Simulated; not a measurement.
{"formula": "Ca2Ru2Si2B", "space_group": "C2/m", "property": "optical response and colour of a metal", "method": {"name": "r²SCAN", "program": "dft", "known_error": "In our tests on 21 metals, its reflectance near 633 nm missed the measured one by 4 percentage points in the median, but by 19 to 28 in copper, TiN and AuAl₂, and in an earlier test by 38 in VN."}, "notes": ["The spectrum is that of independent particles, without local fields or spin–orbit coupling. The free electrons' damping isn't calculated, but taken as 0.1 eV. The transitions between bands are smeared by 0.1 eV, and their lifetimes, which would smooth peaks and dips, are left out.", "A reflectance is a flat surface's at normal incidence, and the colour is that of its mirror reflection in daylight. They and ε are means over polarisations. The film is free-standing and has that mean ε, and the sunlight is AM1.5G. The sphere is far smaller than the wavelength, and a value for a range is a mean over photon energy. The dip is the lowest clear local minimum from 390 to 750 nm, and its place is only rough.", "The lowest plasmon is taken as the first energy at which ε₁ rises through zero with an ε₂ under 2, or under 5 if that zero is sharp. The strongest peak of energy loss can lie far higher. Over 8 eV ε₁ often grazes zero, so the plasmon can be many eV wide, and another zero could have counted. Its energy hasn't been tested against measurement."], "structure": {"cell": {"a": 10.861, "b": 4.197, "c": 7.192, "beta": 130.59}, "sites": [["Ca", "4i", 0.4303, 0, 0.1681], ["Ru", "4i", 0.2115, 0, 0.3237], ["Si", "4i", 0.159, 0, 0.5981], ["B", "2a", 0, 0, 0]], "relaxed_in": "r²SCAN", "starting_structure": "a calculated one from the Alexandria database"}, "values": {"unscreened_plasma_energy_of_free_electrons_eV": 3.17, "least_unscreened_plasma_energy_over_polarisations_eV": 2.32, "polarisation_of_plasmon_and_onset": "in the direction in which the crystal conducts best", "lowest_plasmon_eV": 16.03, "interband_onset_eV": null, "reflectance_percent": {"450 nm": 45, "550 nm": 40, "633 nm": 45, "650 nm": 45}, "permittivity_at_633_nm": {"ε1": 2.8, "ε2": 14}, "dip_in_reflectance": {"wavelength_nm": 540, "reflectance_percent": 40}, "interband_ε2": {"0.5 eV": 29, "0.75 eV": 19, "1 eV": 16, "1.25 eV": 20, "1.5 eV": 17, "2 eV": 13, "3 eV": 11, "5 eV": 6.7}, "colour_CIELAB": {"L*": 71, "a*": 5, "b*": -3, "C*": 6}, "sunlight_absorbed_by_an_opaque_piece_percent": 53, "daylight_through_a_10_nm_film_percent": 35, "width_of_hyperbolic_range_eV": 0.0, "absorption_of_a_small_sphere_in_water_um2_per_um3": {"400 to 700 nm": 16, "700 to 1350 nm": 6.6}, "mean_interband_ε2_from_800_to_2500_nm": 19}, "ground_state": {"method": "r²SCAN", "program": "dft", "energy_above_hull_meV_per_atom": 31, "magnetic_order": "none"}, "notes_on_the_results": {"notes": ["The free electrons' plasma energy is 3.17 eV (3.6 nearly perpendicular to the bc plane, 3.4 along b and 2.3 at 7° from c). The plasmon is given for light polarised in the direction in which the crystal conducts best. That polarisation's ε₁ first rises through zero at 0.92 eV, but with an ε₂ of 19 that is too damped to count as a plasmon. The lowest zero that is sharp, or has little loss, is the plasmon at 16.03 eV.", "For light polarised in the direction in which the crystal conducts best, the ε₂ of the transitions between bands is already over 1 at 0.3 eV, the lowest energy that is looked at, so no onset is given. A clear window, in which it stays under 1 just above the plasmon, is looked for only where the plasmon lies under 5 eV.", "At 633 nm, by axis, ε is −4.3 + 17i along b, 4.6 + 14i at 8° from a and 8.1 + 10i nearly perpendicular to the ab plane. Depending on the polarisation, the reflectance runs from 36 to 57%, a contrast of 21 points.", "The absorption of a small sphere of it in water has no strong, clear peak between 0.5 and 5 eV, but rises to 62 μm² per μm³ by 5 eV. The sphere's plasmon needs ε₁ near −3.5 and a small ε₂.", "From 2.39 eV to 5.95 eV, ε₁ is negative for one polarisation and positive for another, and that is the widest of several such stretches. But to count as hyperbolic it has to be larger in size than ε₂ in both, and no such range is 0.05 eV wide. Within that stretch it comes nearest at 3.04 eV, where ε is −3.1 + 7.8i along b and 5.6 + 8.8i at 20° from c."]}, "run_times": {"this_property": ["r²SCAN single point with independent-particle optics (7 atoms, 480 k-points, 240-point k-mesh for the optics, 90 bands, k·p interpolation between the k-points): 70 s on 4 vCPUs (AMD EPYC)."]}}